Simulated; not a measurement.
{"formula": "PdSiTe4", "space_group": "C2/m", "property": "Bader charges", "method": {"name": "r²SCAN+rVV10, with Bader's analysis of the density", "program": "our DFT code", "known_error": "In our tests on over 100 crystals, our DFT code's and VASP's mean charges of an element differed by 0.01 e in the median, and by about 0.3 e at most, in perchlorates, where our DFT code's match a calculation with all the electrons."}, "notes": ["Sites are numbered by element in the order of the structure's list, and are given only where an element's atoms differ by 0.05 e or more.", "A Bader charge is not an oxidation state: in a salt it's usually smaller, and in an alloy it also counts how the atoms share the space.", "Our own script averages the atoms' charges, and gives any maximum of the density on a bond between two like atoms of a non-metal or metalloid to those atoms.", "Electrons between the atoms, as in an electride, count as an atom's unless the density has a maximum there.", "The values leave out spin–orbit coupling."], "values": {"mean_charges_e": {"Pd": -0.14, "Si": 0.75, "Te": -0.15}, "charges_of_unlike_sites_e": {"Te1": -0.24, "Te2": -0.07}, "mean_basin_volumes_Å3": {"Pd": 17.6, "Si": 13.8, "Te": 31.4}}, "structure": {"cell": {"a": 12.182, "b": 3.923, "c": 6.682, "beta": 100.34}, "sites": [["Pd", "2a", 0, 0, 0], ["Si", "2d", 0, 0.5, 0.5], ["Te", "4i", 0.1279, 0, 0.3733], ["Te", "4i", 0.378, 0, 0.1274]], "relaxed_in": "r²SCAN+rVV10", "starting_structure": "a calculated one from the Alexandria database"}, "ground_state": {"method": "r²SCAN+rVV10", "program": "our DFT code", "energy_above_hull_meV_per_atom": 34, "magnetic_order": "none"}, "run_times": {"this_property": ["Our DFT code, r²SCAN+rVV10 single point with Bader charges (6 atoms, 640 k-points): 12 s on 16 vCPUs (AMD EPYC)."]}}